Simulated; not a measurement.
{"what": "Modifying a surface, as before an etch: H replaced by I, on Si(100)-(2×1), with one H on each dimer atom", "coverage": "6 exchanges in the cell, which is 5.1 per nm², or 3/4 for each (1×1) cell of the unreconstructed face", "series": "The coverage changes, through 1, 2, 4, 6 and 8 in the cell.", "method": "Plane-wave PAW DFT in our DFT code, with a smooth cutoff centred on 570 eV, a Γ-centred 3×3 mesh, a dipole correction, and Gaussian smearing of 0.02 eV, extrapolated to zero. Slabs and gases were relaxed in r²SCAN+rVV10. RPBE, rev-vdW-DF2 and HSE06 are single points on the r²SCAN+rVV10 structures and lattice, and of those only rev-vdW-DF2 has dispersion. The cell keeps the untreated lattice, so a modified layer can be strained. Energies have no zero-point, thermal or spin–orbit terms, and none is a barrier. Each slab's energy had a search for lower electronic states, spin-polarised ones included (a lighter one in HSE06). Each gas is the lowest of a few shapes, in each functional's own lowest spin, which needn't be the measured ground state.", "starting_surface": "H₂₄Si₅₆, over 118.2 Å². The slab was cut from the bulk crystal, with 7 atomic layers and an H-capped back. The lowest 2 layers and their H are held. This is the flat monohydride, whereas a wafer that was last cleaned in HF is rougher and richer in H.", "search": "Basin hopping with short anneals, on the learned potentials PET-MAD-XS and PET-MAD-S (1.6), which have no spin, tried 5,912 structures, with the added atoms on the surface, in its bonds and beneath it. The lowest structures on like materials and with other added elements were also tried here, first on a learned potential. The surface's own atoms could move, but none was added or lost beyond the exchange, which fixes only the net composition. A structure didn't count if a molecule had come off (but for a hydride that hydrogen bonds hold), if two like added atoms had bonded, if one lay among the held atoms, or if it stood over 6 Å above the starting top. DFT calculated 13 of them and relaxed 6, with PET-MAD-S choosing the optimiser's steps. The lowest in this cell needn't be the real surface's form, nor one that it can reach.", "known_errors": "This kind's check against measurements passed for structures, and missed for energies and levels. In r²SCAN+rVV10, 25 bond lengths of adatoms on metals, Si and Ge were off by a mean 1.3% (0.03 Å), and the commonest site was right in all 30 layers, though for I on Ni(100) the lowest structure was a rebuilt one, and not the measured overlayer. It overbound H, O, Cl and I on metals by a mean 12% of the bond to the free atom (0.41 eV in 14 cases, against a mark of 8%), and by 28% in the four with a halogen. On those 14, rev-vdW-DF2 erred by 12% and RPBE by 5%. They take the lowest calculated coverage, which can be below the measured one. In r²SCAN+rVV10, eight changes of a work function, ionisation energy or electron affinity were off by a mean 38% (0.51 eV, against a mark of 25%), and 11 of 12 measured signs were right. The largest error was 87% (2.6 eV), for O on diamond, where the search found a rebuilt layer that the real surface needn't have. No binding energy was checked on a semiconductor. Against nine measured enthalpies of reactions among main-group gases, the bare electronic energies were off by a mean 2% (0.16 eV) in r²SCAN+rVV10, 8% in RPBE, 5% in rev-vdW-DF2 and 2% in HSE06. Against four of tungsten's fluorides, which also lack spin–orbit coupling, r²SCAN+rVV10 overbound by a mean 7% (0.9 eV). Removal energies haven't been checked against measurements, and aren't etch rates. They can jump by several eV between coverages, with how well the hole heals. Of about 1,600 whose remaining atoms another calculation also reached, a fifth were over 10% lower with the rest in its lowest known form. RPBE's removal energies can be far below the others'. In one test each on Si, TiN and HfO₂, relaxing the slabs in RPBE at its own volume raised them by 1, 5 and 19% (up to 0.65 eV), which closed under a fifth of that difference. A second search, twice as hard and from another seed, ended over 0.05 eV a cell above or below the first in 3 of 78 plain overlayers, and in 33 of 76 rebuilt layers. Those 33 differed by a median 3% of the mean reaction energy (0.04 eV), and four by over 10%. On the same structures and one k-point, VASP differed from our DFT code by a mean 0.7% in both 173 reaction energies (0.01 eV) and 100 removal energies (0.03 eV).", "lowest_structure_in_r²SCAN+rVV10": "The added atoms lie on the surface, and break none of its back bonds.", "reaction_energies_eV (negative is downhill)": [{"reaction": "H(surface) + HI(g) → I(surface) + H₂(g)", "mean_from_the_starting_surface": {"r²SCAN+rVV10": -0.89, "RPBE": -0.54, "rev-vdW-DF2": -0.89, "HSE06": -0.62}, "methods_on_its_sign": "they agree", "mean_from_4_to_6_in_the_cell": {"r²SCAN+rVV10": -0.75, "RPBE": -0.29, "rev-vdW-DF2": -0.74, "HSE06": -0.45}}, {"reaction": "H(surface) + 1/2 I₂(g) → I(surface) + 1/2 H₂(g)", "mean_from_the_starting_surface": {"r²SCAN+rVV10": -0.94, "RPBE": -0.57, "rev-vdW-DF2": -0.9, "HSE06": -0.7}, "methods_on_its_sign": "they agree"}], "taking_off_an_atom": {"about": "The energy to take one atom of the surface into the gas, alone or with ligands from within 5 Å. PET-MAD-S ranked up to 12 unlike atoms that have enough within that reach, mostly with only their own and the nearest others, and DFT relaxed what the easiest of those left behind. That had no further search, so each value is an upper bound on its reaction's energy in this cell. A lone atom was taken from a modified site. Bonds and moves are net changes, since a like atom can drop into the hole. Only these products were tried.", "from_this_surface": [{"leaves_as": "SiI(g)", "its_unpaired_electrons_in_r²SCAN+rVV10": 1, "energy_eV": {"r²SCAN+rVV10": 6.11, "RPBE": 4.73, "rev-vdW-DF2": 5.64, "HSE06": 5.8}, "methods_on_the_sign": "they agree", "bonds_cut": {"Si–Si": 3}, "its_ligands": "It had 1 of its 1 ligand already.", "atoms_tried": 8, "largest_move_of_the_rest_Å": 0.65}, {"leaves_as": "SiI₂(g)", "its_unpaired_electrons_in_r²SCAN+rVV10": 0, "energy_eV": {"r²SCAN+rVV10": 5.82, "RPBE": 3.86, "rev-vdW-DF2": 5.06, "HSE06": 5.21}, "methods_on_the_sign": "they agree", "bonds_cut": {"Si–Si": 3, "Si–I": 1}, "its_ligands": "It had 1 of its 2 ligands, and took 1 from other atoms.", "atoms_tried": 6, "largest_move_of_the_rest_Å": 0.63}, {"leaves_as": "SiI₄(g)", "its_unpaired_electrons_in_r²SCAN+rVV10": 0, "energy_eV": {"r²SCAN+rVV10": 6.99, "RPBE": 4.78, "rev-vdW-DF2": 6.42, "HSE06": 6.16}, "methods_on_the_sign": "they agree", "bonds_cut": {"Si–Si": 3, "Si–I": 3}, "its_ligands": "It had 1 of its 4 ligands, and took 3 from other atoms.", "atoms_tried": 2, "largest_move_of_the_rest_Å": 0.51}], "from_the_starting_surface": [{"leaves_as": "SiH(g)", "its_unpaired_electrons_in_r²SCAN+rVV10": 1, "energy_eV": {"r²SCAN+rVV10": 6.92, "RPBE": 6.04, "rev-vdW-DF2": 6.48, "HSE06": 6.86}, "methods_on_the_sign": "they agree", "bonds_cut": {"Si–Si": 3}, "its_ligands": "It had 1 of its 1 ligand already.", "atoms_tried": 3, "largest_move_of_the_rest_Å": 1.04, "with_the_rest_in_its_lowest_known_form": {"about": "Another calculation reached a lower structure of the remaining atoms, by taking SiI off the surface with H replaced by I (1 in the cell). Getting there from this one may take several hops, which weren't calculated.", "energy_eV": {"r²SCAN+rVV10": 6.76, "RPBE": 5.9, "rev-vdW-DF2": 6.31, "HSE06": 6.73}}}]}, "the_modified_layer": {"about": "All in r²SCAN+rVV10, as means over each group. For the surface's own atoms, two numbers are the values before and after the modification. Bonds are judged by distance. A back bond joins two of the starting surface's atoms, other than H and terminal groups, and counts as broken once it's 25% longer or another atom has gone into it. ICOHP (more negative for a stronger covalent bond, and not a bond energy) and the bond order ICOBI come from our DFT code's own, still provisional projection, and compare only between bonds of the same elements. Bader's charges are left out where their basins are in doubt. Löwdin's depend on the projection, and show only trends.", "added_atoms": [{"atoms": "6 I, bonded to 1 Si", "height_over_those_Å": 2.31, "Bader_charge_e": -0.53, "Löwdin_charge_e": -0.06, "I–Si": {"length_Å": 2.458, "ICOHP_eV": -5.51, "ICOBI": 0.97}}], "lowest_and_highest_added_atom_over_the_starting_top_Å": [0.77, 0.98], "mean_distance_to_the_nearest_like_added_atom_Å": {"I": 4.11}, "the_surface's_atoms": [{"atoms": "6 Si, bonded to 1 I of the added atoms", "rise_Å": -0.01, "Bader_charge_e": [0.68, 0.44], "change_of_Löwdin_charge_e": 0.02, "back_bonds_an_atom": {"before": 3.0, "kept": 3.0}, "kept_back_bonds": {"to": "Si", "length_Å": [2.373, 2.377], "ICOHP_eV": [-5.35, -5.26], "ICOBI": [0.934, 0.889]}}], "broken_back_bonds_in_the_cell": 0}, "levels_eV": {"about": "The edges are the highest filled and lowest empty levels on the mesh, from the vacuum over the top face. The whole slab's are often states of its untreated back, so the upper half's take only levels with a third or more of their weight above about the starting slab's middle, and can jump by 1 eV or more as a level crosses that share. They are a thin slab's, which may be surface states, and aren't the bulk's ionisation energy or electron affinity.", "edges": {"r²SCAN+rVV10": {"before": {"whole_slab": [-5.22, -3.77], "upper_half": [-5.22, -3.77]}, "after": {"whole_slab": [-5.66, -4.33], "upper_half": [-5.66, -4.33]}}, "HSE06": {"before": {"whole_slab": [-5.46, -3.59], "upper_half": [-5.46, -3.59]}, "after": {"whole_slab": [-5.96, -4.2], "upper_half": [-5.96, -4.2]}}}, "rise_of_the_vacuum_level_over_the_held_atoms'_potential": {"r²SCAN+rVV10": 0.53, "RPBE": 0.44, "rev-vdW-DF2": 0.46, "HSE06": 0.58}}, "other_structures": {"others_that_r²SCAN+rVV10_relaxed_to_within_0.01_to_0.2_eV_a_cell": 1, "some_with_other_sites_or_bonds (which needn't be the next lowest)": [{"r²SCAN+rVV10_energy_above_this_one_eV_a_cell": 0.46, "added_atoms": "6 I bonded to 1 Si. Broken bonds of the surface's own: 2. New ones: 2."}]}, "structure": {"about": "Relaxed in r²SCAN+rVV10, in Cartesian Å, and without its 52 deepest atoms.", "cell": [[10.872, 0.0, 0.0], [0.0, 10.872, 0.0], [0.0, 0.0, 30.0]], "added": ["I 0.05 2.64 13.32", "I 5.39 2.79 13.32", "I 8.01 10.53 13.30", "I 8.31 5.78 13.30", "I 2.61 5.90 13.11", "I 2.83 10.40 13.11"], "others": ["H 5.53 8.05 12.32", "H 10.78 8.26 12.32", "Si 0.54 2.17 10.97", "Si 4.89 3.27 10.97", "Si 8.68 10.29 10.94", "Si 7.63 6.02 10.94", "Si 5.90 7.68 10.93", "Si 10.40 8.62 10.93", "Si 3.20 5.00 10.90", "Si 2.24 0.44 10.90", "Si 9.58 1.27 9.78", "Si 6.73 4.16 9.78", "Si 1.41 4.00 9.75", "Si 4.02 1.44 9.74", "Si 6.87 9.43 9.70", "Si 9.44 6.87 9.70", "Si 4.16 6.75 9.67", "Si 1.28 9.56 9.67", "Si 8.15 2.72 8.52", "Si 5.45 0.01 8.48", "Si 10.86 5.42 8.48", "Si 2.72 8.15 8.44"]}, "run_times": ["r²SCAN+rVV10 relaxation of the starting surface in our DFT code, with other functionals' single points (80 atoms): 309 s on 16 vCPUs (AMD EPYC).", "r²SCAN+rVV10 relaxations of a gas in our DFT code, with other functionals' single points, 7 runs (2 to 5 atoms): 29 to 686 s each on 8 vCPUs (AMD EPYC).", "relaxations with the treatment undone, on the learned potential PET-MAD-S (1.6): 124 s on 16 vCPUs (Intel Xeon 6975P-C).", "r²SCAN+rVV10 relaxations of the surfaces that products leave behind, in our DFT code, with other functionals' single points, 2 runs (75 to 78 atoms): 731 to 4,907 s each on 16 vCPUs (AMD EPYC).", "HSE06 single points in our DFT code, from r²SCAN+rVV10's states (80 atoms): 49 s on one H200.", "a look for atoms to remove, on the learned potential PET-MAD-S (1.6), 2 runs: 27 to 28 s each on 16 vCPUs (AMD EPYC).", "basin hopping on the learned potentials PET-MAD-XS and PET-MAD-S (1.6), 2 runs (80 atoms): 767 to 1,026 s each on 16 vCPUs (AMD EPYC).", "r²SCAN+rVV10 relaxations of a coverage's candidates in our DFT code, with other functionals' single points (80 atoms): 1,952 s on 16 vCPUs (Intel Xeon 6975P-C).", "relaxations with a learned potential, and not DFT, 2 runs (80 atoms): 1 s each on one shared H100.", "HSE06 single points in our DFT code, from r²SCAN+rVV10's states (75 atoms): 4,804 s on 32 vCPUs (Intel Xeon)."]}